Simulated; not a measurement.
{"formula": "Rb3TlO3", "space_group": "P2_1/c", "property": "Seebeck coefficient against doping and temperature", "of": {"carriers": "electrons"}, "method": {"name": "Boltzmann equation at a constant relaxation time, on HSE06's bands with spin–orbit coupling, as our own script fitted them to its levels and r²SCAN's", "program": "Our DFT code and BoltzTraP2 26.3.1", "known_error": "In our only tests with gaps over 1 eV in r²SCAN, on three oxides and TiCoSb, whose gaps reach 2.2 eV, it fell short of all 14 measured coefficients, typically by a third. Our checks add no k-points between the lines that a note describes, so a value can occasionally be off by several times what they show, above all where many bands cross near an edge, as in a supercell."}, "notes": ["Each mass is that of one parabolic band with as many electrons and the same conductivity or Seebeck coefficient.", "The values without an axis are for grains of all orientations side by side. In so low a symmetry the axes are the conductivity's principal ones, which are found anew at each doping and temperature.", "While one sign of carrier conducts, the coefficient depends on how the relaxation time changes with energy, and not on its length. The second set of values has scattering in proportion to the density of states, which in doped crystals missed measurements by more, nearly always falling short, and sometimes had the wrong sign.", "The highest power factor is sought among the dopings of 10¹⁷ to 10²¹ per cm³ that give the coefficient the carriers' own sign, and leave the Fermi level within 0.5 eV of the gap.", "Doping only moves the Fermi level in the static crystal's bands, which is crude at 10²¹ per cm³. Phonon drag and polarons are left out, and whether the crystal can be so doped or so heated isn't calculated.", "The remaining notes are on the crystal's structure and ground state.", "The gap in r²SCAN is typically 20 to 30% too narrow, by our tests."], "caution": "Some of these results are doubtful; see the notes after them.", "structure": {"cell": {"a": 7.831, "b": 7.143, "c": 11.49, "beta": 93.61}, "sites": [["Rb", "4e", 0.0574, 0.1306, 0.1552], ["Rb", "4e", 0.3594, 0.1826, 0.9252], ["Rb", "4e", 0.3685, 0.7009, 0.8095], ["Tl", "4e", 0.1658, 0.5937, 0.0698], ["O", "4e", 0.1083, 0.0374, 0.3947], ["O", "4e", 0.2591, 0.6336, 0.5373], ["O", "4e", 0.3089, 0.0682, 0.6956]], "relaxed_in": "r²SCAN", "starting_structure": "a calculated one from the Materials Project"}, "values": {"net_doping_per_cm3": [1e+18, 1e+19, 1e+20, 1e+21], "seebeck_coefficient_microvolt_per_K": {"300 K": [-393, -204, -64, null], "600 K": [-484, -289, -118, null], "900 K": [-538, -342, -159, null]}, "seebeck_coefficient_with_scattering_by_density_of_states_microvolt_per_K": {"300 K": [-347, -162, -39, null], "600 K": [-434, -241, -79, null], "900 K": [-485, -289, -112, null]}, "seebeck_coefficient_by_axis_microvolt_per_K": {"best conducting": {"300 K": [-393, -203, -64, null], "600 K": [-484, -289, -118, null], "900 K": [-539, -342, -160, null]}, "second": {"300 K": [-394, -204, -65, null], "600 K": [-485, -290, -118, null], "900 K": [-538, -342, -159, null]}, "third": {"300 K": [-393, -203, -64, null], "600 K": [-484, -289, -118, null], "900 K": [-538, -341, -158, null]}}, "conductivity_over_relaxation_time_1e18_per_ohm_m_s": {"300 K": [0.06, 0.59, 5.5, null], "600 K": [0.057, 0.57, 5.4, null], "900 K": [0.054, 0.54, 5.2, null]}, "conductivity_over_relaxation_time_by_axis_1e18_per_ohm_m_s": {"best conducting": {"300 K": [0.062, 0.62, 5.7, null], "600 K": [0.059, 0.59, 5.6, null], "900 K": [0.056, 0.56, 5.4, null]}, "second": {"300 K": [0.06, 0.6, 5.6, null], "600 K": [0.058, 0.58, 5.5, null], "900 K": [0.055, 0.55, 5.3, null]}, "third": {"300 K": [0.057, 0.56, 5.2, null], "600 K": [0.054, 0.54, 5.1, null], "900 K": [0.051, 0.51, 4.9, null]}}, "fermi_level_above_the_conduction_band_bottom_eV": {"300 K": [-0.05, 0.02, 0.16, null], "600 K": [-0.16, -0.04, 0.15, null], "900 K": [-0.29, -0.11, 0.12, null]}, "conductivity_mass_in_electron_masses": {"300 K": [0.47, 0.48, 0.51, null], "600 K": [0.49, 0.5, 0.52, null], "900 K": [0.52, 0.52, 0.55, null]}, "seebeck_mass_in_electron_masses": {"300 K": [0.46, 0.46, 0.47, null], "600 K": [0.47, 0.47, 0.48, null], "900 K": [0.47, 0.47, 0.48, null]}, "highest_power_factor_over_relaxation_time_1e10_W_per_m_K2_s": {"300 K": 2.8, "600 K": 7.6, "900 K": 13}, "doping_at_that_power_factor_per_cm3": {"300 K": 3e+19, "600 K": 8e+19, "900 K": 1e+20}, "seebeck_coefficient_at_that_power_factor_microvolt_per_K": {"300 K": -135, "600 K": -135, "900 K": -143}, "gap_of_these_bands_eV": 2.85}, "ground_state": {"method": "r²SCAN", "program": "our DFT code", "energy_above_hull_meV_per_atom": 0, "magnetic_order": "none"}, "notes_on_the_results": {"notes": ["The bands are r²SCAN's, corrected by a fit to HSE06's own levels at 35 k-points. Near the edges the fit misses a point that is left out of it by about 7 meV, on average.", "The bands have a gap of 2.85 eV, against a gap of 1.95 eV in r²SCAN with spin–orbit coupling.", "Within 0.3 eV of their bottom, the conduction bands have minima at Γ (one valley).", "The sums count the calculated bands' states within 1.2 eV of the band edges, with BoltzTraP2's limit on the Fermi function's argument (fd._FD_XMAX) set to 60. For the second set, our script finds the mean squared velocity at each energy in bins of 0.005 meV, on up to eight randomly shifted k-meshes.", "BoltzTraP2 interpolated the bands from 277 k-points that symmetry leaves distinct, and misses further points near the edges by about 1 meV. The crystal's lattice planes lie up to 11.5 Å apart, so each k-point near a band edge was put on a line of 12 across the zone, at right angles to those planes. As a check, the sums were repeated with lines of half as many, and with a Fourier series that is smoother from one line to the next, each time with other random shifts. That changes the given tables of Seebeck coefficients and conductivities by 3% or less, with a coefficient's size taken as at least 86 μV/K and at most 500.", "A null Seebeck coefficient at one doping is where the Fermi level would lie over 0.5 eV beyond the gap, which wasn't calculated.", "The remaining notes are on the crystal's structure and ground state.", "An estimate puts this formula's other structure higher. It rests on a stored DFT result in ABINIT's r²SCAN, shifted by a fit to the scale of our DFT code's r²SCAN. Only the shift depends on a structure that a learned potential relaxed."]}, "run_times": {"this_property": ["Our DFT code, r²SCAN+SOC single point with band energies, 6 runs (28 atoms, 18 k-points): from 13 s (bands at 4 k-points) to 3.2 min (bands at 67 k-points) on 16 vCPUs, summing to 7.0 min.", "Gaussian-process model of a hybrid's correction to the bands, 3 runs: 1 to 3 s each on 4 vCPUs (Intel Xeon), summing to 5 s.", "Our DFT code, HSE06+SOC single point with band energies, 5 runs (28 atoms, 8 k-points, bands at 6 k-points, light settings): 2.3 to 5.8 min each on 32 vCPUs (Intel Xeon), summing to 18 min.", "Our DFT code, r²SCAN+SOC single point with band energies, 3 runs (28 atoms, 18 k-points): from 94 s (bands at 62 k-points) to 5.7 min (bands at 63 k-points) on 16 vCPUs (Intel Xeon), summing to 12 min.", "BoltzTraP2, band interpolation and Boltzmann transport, 3 runs (28 atoms, 28 bands): from 18 s (277 irreducible k-points) to 20 s (184 irreducible k-points) on 4 vCPUs (AMD EPYC), summing to 58 s.", "BoltzTraP2, band interpolation and search for valleys (28 atoms, 28 bands, 95 irreducible k-points): 4 s on 4 vCPUs (AMD EPYC).", "Together these used 15 vCPU-hours."]}}